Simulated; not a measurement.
{"material": "amorphous SiO₂/largely crystalline HfO₂ with an oxide layer of 75% Th and 25% Mg", "family": "dipole layers between amorphous silica and largely crystalline hafnia", "design": {"dopant": "Th", "codopant": "Mg", "share": 25}, "added_cations_1e14_per_cm2": {"Mg": 1.81, "Th": 5.44}, "method": "Learned potentials made this structure. NEP89 quenched the two films, and PET-MAD relaxed them, and then, with every mass set to 25 u, melted the middle of the stack at 5000 K, held it at 3200 K for 4.5 ps, cooled it to 1400 K in 9 ps and then to 100 K, and relaxed it. r²SCAN at 500 eV (PAW, Γ point, dipole correction) then relaxed it for up to 12 steps, towards 0.12 eV/Å. Atoms tagged 0 stayed where the potentials put them, and those tagged 2 moved as one body. The undoped stacks' and crystalline oxides' values were calculated beforehand in the DFT code, with the same PAW files. A threshold shift is the vacuum step of a blank, which is the same stack with a layer of HfO₂, less this stack's.", "check_against_measurements": "This method missed its check: for six elements, differences between mean shifts were 0.32 V off, where 0.25 was allowed and predicting no change gives 0.44. That supports a large change's direction, and not its size. The other quantities are unchecked. No measured shift was compared for Th.", "limits": "There is no silicon channel, gate metal or fixed charge, and the layer was put at the interface by hand. The potentials have no explicit long-range electrostatics. PET-MAD's energies favour large dipoles more than r²SCAN's do, so it probably exaggerates differences between layers. The slab's free faces can set its gap. The melt's height is fixed by an assumed volume for each oxide, which the added thickness mostly repeats.", "note": "This is one small glass. Its step scatters from glass to glass by 0.6 to 1.2 V, depending on the layer, so only the mean of many is a prediction. A state's shares are as the DFT code divides it among the atoms, and another division would give other shares.", "zero_of_the_shifts": "The blank only adds HfO₂ to HfO₂, which should shift nothing, yet its vacuum step lies 0.26 ± 0.05 V from that of the stack with no layer, for an unknown cause. So the zero of these shifts is unsure by about that much, and those from the blank were mostly more negative than the measured ones.", "threshold_shift_of_all_cells_V": {"mean": -0.426, "standard_error": 0.066, "cells": 126, "mean_from_the_stack_with_no_layer": -0.151}, "r2SCAN": {"vacuum_step_hafnia_less_silica_eV": -0.951, "slab_gap_eV": 4.344, "highest_filled_state_shares": {"O": 0.94, "Si": 0.0, "Hf": 0.03, "Mg": 0.0, "Th": 0.02}, "lowest_empty_state_shares": {"O": 0.51, "Si": 0.03, "Hf": 0.07, "Mg": 0.04, "Th": 0.35}, "threshold_shift_V": -0.4, "largest_force_left_eV_per_angstrom": 0.105, "dopants": {"Mg": {"effective_coordination_number": 3.85, "oxygen_bond_angstrom": 1.961, "share_of_its_oxygens_on_Si": 0.62, "share_of_its_oxygens_on_Hf": 0.25}, "Th": {"effective_coordination_number": 5.83, "oxygen_bond_angstrom": 2.344, "share_of_its_oxygens_on_Si": 0.26, "share_of_its_oxygens_on_Hf": 0.7}}, "Si_O_Si_bridges": 42, "oxygens_on_one_Si": 11, "O_O_bonds": 0}, "structure_from_the_learned_potentials": {"cell_angstrom": [10.5, 10.5, 29.0], "elements": "O O O O Si O O Si O Si O Si O O O O O Si Si O O Si Si Si O Si O O O Si O O O Si Si O O O Si O Si O O Si O Si O O Si O O O O O Si O O O O O O Si O Si Si O O O Si O O Si O O Hf O O O O O Hf O Hf Hf O O O Hf Hf O Hf Hf O O Hf Hf O O O O O O O O O Hf O O Hf Hf O O O O O O O Hf O O O Hf Hf Hf O Hf Hf O O O Hf O O O Hf O O O Hf O Hf O Hf O O O Mg O O O O O O O Th O Th Th O O Th O O Th Mg Th", "tags": "1110101011001110101010100111111101010000011100000000000110011100111100011122121222121121222221111111221212212122121121211121112222122112211121221111111111111111111111", "positions_angstrom": [[5.051, 6.49, 9.981], [7.882, 8.401, 9.647], [9.151, 2.306, 12.496], [5.884, 2.443, 5.488], [0.466, 0.098, 10.556], [0.564, 1.267, 5.403], [10.401, 3.357, 14.722], [8.22, 1.629, 8.288], [8.897, 6.098, 9.377], [4.224, 5.089, 10.354], [4.979, 0.571, 7.254], [3.121, 4.092, 7.671], [5.447, 6.09, 17.723], [0.714, 9.34, 9.622], [2.337, 0.533, 14.498], [8.508, 2.124, 5.249], [1.38, 0.197, 11.863], [9.2, 8.319, 5.866], [1.543, 8.094, 8.994], [8.0, 7.351, 5.26], [5.503, 1.033, 9.746], [5.835, 0.018, 8.507], [8.64, 8.696, 11.043], [1.862, 1.843, 8.766], [3.276, 1.653, 5.62], [4.468, 7.717, 9.059], [8.37, 1.992, 9.865], [3.234, 4.909, 9.072], [10.276, 5.086, 11.465], [3.66, 5.441, 13.399], [4.636, 4.23, 13.844], [0.927, 6.696, 9.518], [7.012, 6.582, 7.537], [10.151, 6.262, 10.449], [3.934, 6.487, 6.158], [3.041, 8.251, 9.605], [9.583, 1.3, 7.485], [5.411, 6.386, 5.464], [4.66, 1.943, 6.438], [0.157, 7.94, 5.216], [6.974, 6.236, 5.935], [2.228, 5.304, 14.165], [3.107, 1.963, 9.756], [1.622, 10.111, 13.344], [1.915, 0.639, 7.674], [9.534, 1.0, 5.882], [1.792, 3.168, 7.803], [2.84, 7.321, 5.299], [8.152, 7.243, 8.497], [7.395, 0.229, 8.1], [2.162, 9.77, 5.413], [4.149, 7.168, 7.6], [7.429, 4.682, 5.617], [3.195, 5.057, 6.383], [1.643, 8.293, 5.796], [7.03, 0.874, 11.996], [7.751, 8.525, 12.341], [9.048, 9.944, 5.615], [7.467, 2.858, 7.53], [4.278, 6.896, 13.855], [5.024, 3.658, 10.47], [8.362, 1.44, 11.396], [4.41, 3.12, 7.527], [1.981, 0.748, 6.029], [4.529, 2.073, 10.545], [0.61, 1.484, 9.756], [5.455, 9.0, 8.909], [4.284, 1.661, 12.082], [7.337, 3.072, 5.922], [9.196, 7.953, 7.469], [1.437, 8.235, 7.393], [3.801, 8.39, 14.267], [9.367, 3.333, 18.057], [0.471, 8.452, 20.115], [2.178, 0.483, 23.356], [0.425, 6.881, 23.78], [2.115, 0.58, 17.859], [2.181, 9.73, 21.771], [5.847, 3.512, 17.925], [5.679, 9.737, 21.768], [9.177, 0.484, 23.354], [5.678, 7.21, 21.969], [1.561, 9.83, 16.25], [5.678, 0.487, 23.352], [8.788, 5.833, 14.35], [7.426, 3.35, 20.082], [5.678, 1.96, 21.962], [7.518, 2.199, 17.991], [7.429, 8.324, 22.252], [7.429, 4.441, 23.725], [5.678, 5.736, 23.357], [0.43, 3.069, 22.254], [3.929, 4.44, 23.728], [0.352, 5.79, 19.568], [6.327, 9.74, 16.102], [0.316, 1.833, 18.498], [2.054, 8.58, 18.036], [6.074, 1.022, 18.814], [9.878, 5.856, 16.955], [3.941, 3.398, 19.963], [0.428, 4.439, 23.725], [9.179, 7.205, 21.959], [0.427, 3.254, 20.168], [7.431, 6.884, 23.779], [7.376, 8.935, 20.137], [7.429, 3.073, 22.251], [2.178, 7.202, 21.965], [7.753, 10.023, 14.515], [3.927, 8.322, 22.256], [9.209, 4.538, 19.677], [7.428, 9.691, 23.727], [0.427, 9.689, 23.722], [7.668, 5.6, 18.904], [2.178, 1.952, 21.964], [3.83, 0.496, 19.797], [0.056, 0.929, 16.548], [3.926, 6.882, 23.784], [5.572, 9.807, 19.646], [9.179, 1.955, 21.964], [3.106, 2.983, 15.903], [3.928, 8.449, 20.008], [2.156, 4.706, 19.604], [3.928, 3.073, 22.253], [3.91, 7.257, 18.204], [5.321, 8.938, 17.787], [9.246, 9.689, 19.685], [2.178, 5.733, 23.357], [5.678, 4.488, 21.77], [3.927, 1.632, 23.78], [3.929, 9.69, 23.729], [5.718, 4.778, 19.469], [7.427, 1.634, 23.777], [9.176, 9.733, 21.768], [8.902, 1.024, 18.97], [2.194, 9.84, 19.66], [9.179, 4.482, 21.767], [0.428, 1.63, 23.783], [3.208, 8.574, 15.764], [0.325, 7.318, 18.092], [2.256, 5.99, 17.738], [9.178, 5.735, 23.351], [1.836, 3.318, 18.119], [0.429, 8.318, 22.251], [2.18, 4.481, 21.772], [5.131, 9.369, 14.21], [9.876, 7.691, 11.309], [9.683, 4.296, 13.086], [7.737, 3.129, 16.03], [9.262, 8.488, 18.151], [3.486, 5.392, 11.762], [0.562, 0.467, 19.918], [9.329, 10.354, 11.034], [3.9, 5.876, 19.723], [0.169, 9.867, 14.043], [4.256, 2.074, 14.284], [5.045, 0.896, 16.08], [4.009, 2.009, 18.027], [7.638, 5.522, 16.529], [7.658, 0.573, 16.741], [0.35, 8.258, 16.096], [9.097, 8.007, 14.456], [7.353, 7.763, 15.887], [2.605, 8.816, 13.211], [9.037, 1.51, 14.972], [6.53, 9.846, 12.957], [1.337, 4.472, 15.989]]}, "structure_after_r2SCAN": {"cell_angstrom": [10.5, 10.5, 29.0], "elements": "O O O O Si O O Si O Si O Si O O O O O Si Si O O Si Si Si O Si O O O Si O O O Si Si O O O Si O Si O O Si O Si O O Si O O O O O Si O O O O O O Si O Si Si O O O Si O O Si O O Hf O O O O O Hf O Hf Hf O O O Hf Hf O Hf Hf O O Hf Hf O O O O O O O O O Hf O O Hf Hf O O O O O O O Hf O O O Hf Hf Hf O Hf Hf O O O Hf O O O Hf O O O Hf O Hf O Hf O O O Mg O O O O O O O Th O Th Th O O Th O O Th Mg Th", "tags": "1110101011001110101010100111111101010000011100000000000110011100111100011122121222121121222221111111221212212122121121211121112222122112211121221111111111111111111111", "positions_angstrom": [[5.046, 6.49, 9.978], [7.881, 8.436, 9.587], [9.166, 2.288, 12.42], [5.884, 2.443, 5.488], [0.431, 0.112, 10.506], [0.564, 1.267, 5.403], [10.314, 3.279, 14.621], [8.22, 1.629, 8.288], [8.881, 6.105, 9.388], [4.233, 5.076, 10.327], [4.979, 0.571, 7.254], [3.121, 4.092, 7.671], [5.346, 5.924, 17.494], [0.676, 9.346, 9.589], [2.357, 0.434, 14.385], [8.508, 2.124, 5.249], [1.36, 0.228, 11.795], [9.2, 8.319, 5.866], [1.532, 8.102, 8.992], [8.0, 7.351, 5.26], [5.529, 1.041, 9.732], [5.835, 0.018, 8.507], [8.62, 8.691, 10.99], [1.862, 1.843, 8.766], [3.276, 1.653, 5.62], [4.457, 7.717, 9.063], [8.353, 2.003, 9.852], [3.234, 4.916, 9.055], [10.298, 5.083, 11.444], [3.657, 5.367, 13.335], [4.67, 4.185, 13.76], [0.908, 6.707, 9.503], [7.012, 6.582, 7.537], [10.148, 6.266, 10.443], [3.934, 6.487, 6.158], [3.028, 8.256, 9.603], [9.583, 1.3, 7.485], [5.411, 6.386, 5.464], [4.66, 1.943, 6.438], [0.157, 7.94, 5.216], [6.974, 6.236, 5.935], [2.229, 5.23, 14.088], [3.113, 1.952, 9.732], [1.67, 10.034, 13.213], [1.915, 0.639, 7.674], [9.534, 1.0, 5.882], [1.792, 3.168, 7.803], [2.84, 7.321, 5.299], [8.152, 7.243, 8.497], [7.395, 0.229, 8.1], [2.162, 9.77, 5.413], [4.149, 7.168, 7.6], [7.429, 4.682, 5.617], [3.195, 5.057, 6.383], [1.643, 8.293, 5.796], [7.011, 0.906, 12.011], [7.652, 8.476, 12.21], [9.048, 9.944, 5.615], [7.467, 2.858, 7.53], [4.304, 6.824, 13.726], [5.042, 3.647, 10.431], [8.338, 1.428, 11.364], [4.41, 3.12, 7.527], [1.981, 0.748, 6.029], [4.535, 2.07, 10.513], [0.582, 1.505, 9.723], [5.44, 9.004, 8.91], [4.275, 1.595, 12.018], [7.337, 3.072, 5.922], [9.196, 7.953, 7.469], [1.437, 8.235, 7.393], [3.794, 8.31, 14.1], [9.248, 3.148, 17.816], [0.349, 8.256, 19.89], [2.061, 0.28, 23.133], [0.309, 6.679, 23.557], [2.019, 0.408, 17.672], [2.065, 9.527, 21.549], [5.712, 3.333, 17.749], [5.562, 9.534, 21.546], [9.06, 0.281, 23.131], [5.562, 7.007, 21.746], [1.458, 9.663, 16.055], [5.561, 0.284, 23.13], [8.654, 5.712, 14.181], [7.325, 3.16, 19.864], [5.561, 1.757, 21.74], [7.387, 2.03, 17.821], [7.313, 8.121, 22.029], [7.312, 4.239, 23.502], [5.561, 5.534, 23.134], [0.313, 2.866, 22.031], [3.813, 4.238, 23.506], [0.246, 5.595, 19.365], [6.301, 9.587, 15.966], [0.198, 1.648, 18.305], [1.953, 8.405, 17.82], [5.984, 0.812, 18.635], [9.762, 5.694, 16.792], [3.804, 3.212, 19.773], [0.312, 4.236, 23.502], [9.062, 7.002, 21.736], [0.291, 3.053, 19.955], [7.315, 6.681, 23.556], [7.27, 8.728, 19.914], [7.312, 2.871, 22.028], [2.062, 7.0, 21.743], [7.755, 9.9, 14.379], [3.81, 8.119, 22.033], [9.113, 4.346, 19.454], [7.312, 9.489, 23.504], [0.31, 9.486, 23.5], [7.552, 5.417, 18.713], [2.062, 1.75, 21.742], [3.73, 0.293, 19.616], [-0.028, 0.753, 16.353], [3.81, 6.679, 23.561], [5.466, 9.602, 19.443], [9.063, 1.753, 21.742], [3.083, 2.876, 15.786], [3.822, 8.25, 19.79], [2.063, 4.54, 19.419], [3.811, 2.87, 22.031], [3.817, 7.084, 17.984], [5.223, 8.755, 17.575], [9.127, 9.526, 19.474], [2.061, 5.53, 23.135], [5.561, 4.285, 21.548], [3.811, 1.43, 23.557], [3.813, 9.488, 23.506], [5.628, 4.616, 19.262], [7.311, 1.431, 23.555], [9.059, 9.53, 21.546], [8.796, 0.874, 18.803], [2.087, 9.651, 19.448], [9.063, 4.279, 21.545], [0.312, 1.428, 23.56], [3.108, 8.433, 15.556], [0.205, 7.165, 17.91], [2.15, 5.83, 17.553], [9.061, 5.532, 23.129], [1.717, 3.157, 17.939], [0.313, 8.116, 22.028], [2.064, 4.278, 21.55], [5.119, 9.283, 14.104], [9.853, 7.695, 11.304], [9.606, 4.251, 13.006], [7.558, 2.972, 15.804], [9.17, 8.378, 17.911], [3.448, 5.33, 11.706], [0.451, 0.272, 19.712], [9.296, 10.355, 11.002], [3.809, 5.698, 19.51], [0.256, 9.671, 13.934], [4.279, 2.014, 14.211], [5.019, 0.775, 15.97], [3.895, 1.824, 17.876], [7.522, 5.36, 16.31], [7.624, 0.432, 16.581], [0.273, 8.05, 15.912], [9.039, 7.894, 14.316], [7.281, 7.631, 15.714], [2.693, 8.785, 12.964], [8.955, 1.434, 14.841], [6.481, 9.809, 12.849], [1.27, 4.342, 15.886]]}, "run_times": ["melt and quench of 2 cells with the learned potential PET-MAD, 64 runs (166 atoms): 3,061 to 6,061 s each on 4 vCPUs (AMD EPYC, Intel Xeon).", "r²SCAN relaxation, 127 runs (166 atoms): 162 to 914 s each on 16 vCPUs (AMD EPYC, Intel Xeon).", "HSE06 single point, 4 runs (166 atoms): 492 to 948 s each on 16 vCPUs (AMD EPYC, Intel Xeon)."]}